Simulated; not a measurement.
{"subject": "Diffusion of one C adatom on bare anatase TiO₂(101)", "series": ["Adatoms on bare anatase TiO₂(101), in which the adatom changes", "C adatoms on bare faces of compounds and semiconductors, in which the substrate changes"], "substrate": "The cell has Ti₄₈O₉₆ and one adatom, in 11.33 × 10.25 Å at 90°, and is 28.3 Å high. The slab was cut from the bulk crystal, with 4 corrugated layers, of which the lowest is held. Its back is bare. Its lattice constants are r²SCAN+rVV10's. The clean slab was relaxed in each semilocal method, also from one random shake, which found nothing lower by over 0.02 eV.", "method": {"r²SCAN+rVV10": "Plane-wave PAW in the DFT code, with a cutoff of 570 eV (the middle of a smooth one), 2 × 2 k-points shifted off Γ, Gaussian smearing of 0.01 eV extrapolated to zero, and a dipole correction. Spin is collinear, with a free moment. Each site and saddle is converged to 0.03 eV/Å on DFT's own forces, and each saddle's DFT curvature along its path is negative or nearly zero, unless a doubt says otherwise. Forces had an SCF tolerance of 1e-6 eV an atom, which is looser than the default. Each energy had the default, and the program's search for lower electronic states.", "rev-vdW-DF2": "Converged in the same way in the same cell, with a cutoff of 510 eV. Its points began at r²SCAN+rVV10's, and it had no search of its own for other sites or paths.", "PBEsol": "Converged in the same way in the same cell, with a cutoff of 510 eV. Its points began at r²SCAN+rVV10's, and it had no search of its own for other sites or paths.", "HSE06+D3(BJ)": "Single points on r²SCAN+rVV10's structures, at 510 eV, with the search for lower electronic states. D3 has its published weights, under which its coefficients can jump along a path, so the barriers are HSE06's without it. Only each route's highest saddle was repeated.", "search": "The learned potential PET-MAD-S v1.6.0, corrected to this case's 230 r²SCAN+rVV10 points, proposed the structures. From 14 unlike places it found 24 sites and traced 52 paths between sites. Exchange with the surface's atoms isn't covered. Every energy here is DFT's, but which sites a saddle joins, and the stability of each point in other directions, rest on that corrected potential. Routes that stop at a minimum beneath the surface weren't sought.", "left_out": "The energies have no zero-point or thermal part, and no spin–orbit coupling. The cell is neutral, and the surface has no defects but those named."}, "known_errors": ["Against 87 measured barriers on flat faces, mostly of metals, r²SCAN+rVV10's median error is 26% (0.08 eV), more often too high than too low, which misses our mark of 20%. Between cases that share an adatom or a substrate and differ by over 0.1 eV, it has the right order in 169 of 186 pairs, with a mean error of 47% of the mean difference. The measurements have errors too, and those of different laboratories sometimes differ severalfold. Only 9 of them aren't on metals (Ge(001), Si(001), TiO2(110), graphene), and there the median error is 31% (0.09 eV), or 26% in PBEsol.", "Against 26 measured adsorption energies of metal atoms, nearly all on metals, r²SCAN+rVV10's median error is 26% (0.53 eV; always guessing the measured median gives 15%), and it binds too strongly in 21. That misses our mark of 10%.", "A harder search from other starts, begun on another potential, was made for 19 random cases of this sort (4 slower ones, on the less symmetric faces above all, had not ended, and may do worse). It changed 1 of 18 barriers by over 0.03 eV (+0.12 eV), and 3 more had a value in only one of the searches. Rearranged structures are only met by chance, and it met one over 0.1 eV below the usual search's lowest in 4 of those cases. In one its lowest site was 0.1 eV (3%) lower.", "Thicker or wider slabs of this sort weren't tried with an adatom."], "meanings": "An adsorption energy is from the clean slab and the free atom, and is negative where the atom binds. A barrier for hopping is the highest saddle on the lowest route that was found from the adatom's lowest site to a copy of it, less that site's energy. A structure counts as rearranged, and not as a site, if an atom of the slab has left its place, or if the adatom lies over 2 Å below where it would touch the slab from above (by covalent radii).", "doubts": ["Some of these results are doubtful; see the notes after them."], "energies_eV": {"adsorption energy": {"r²SCAN+rVV10": -4.017, "PBEsol": -4.6, "HSE06+D3(BJ)": -3.857}, "adsorption energy in the rearranged structure": {"r²SCAN+rVV10": -4.61}}, "not_found": ["rev-vdW-DF2 lacks a value where a point relaxed away to another place.", "r²SCAN+rVV10 has no barrier for hopping in the easiest direction, as its search ended with no route whose site and highest saddle it had both matched to converged ones."], "agreement_between_methods": ["The adsorption energy spans 0.743 eV among these 3 methods, or 18% of their mean size.", "They agree on the sign of each energy that more than one of them gives."], "sites_and_saddles_in_r²SCAN+rVV10": {"lowest site": {"nearest_neighbours_A": "1 O at 1.18, 1 Ti at 2.25", "height_over_the_clean_slab's_outermost_atom_A": 1.1, "most_displaced_atom_of_the_slab": "O, by 0.53 Å", "adatom's_Bader_charge_e": 0.88, "adatom's_Hirshfeld_moment_muB": 0.33, "cell's_moment_muB": 2.0, "highest_filled_and_lowest_empty_level_at_the_sampled_k_points_from_the_vacuum_eV": {"r²SCAN+rVV10": [-4.72, -4.62], "HSE06+D3(BJ)": [-4.39, -4.17]}, "atoms_around_the_adatom_A": "C 0.00 0.00 0.00; O 0.00 1.00 -0.62; Ti 0.00 -1.02 -2.01; O -1.89 -1.33 -1.77; O 1.89 -1.33 -1.77; O 0.00 0.27 -3.36; Ti 0.00 2.11 -2.78; O 0.00 -2.81 -2.55; O 1.86 2.31 -2.42; O -1.87 2.31 -2.42; O 3.76 0.76 -1.08; O -3.77 0.76 -1.08"}, "rearranged structure": {"energy_over_the_lowest_site_eV": -0.593, "nearest_neighbours_A": "1 O at 1.16, 1 Ti at 2.07", "height_over_the_clean_slab's_outermost_atom_A": 0.59, "most_displaced_atom_of_the_slab": "O, by 1.57 Å, with its neighbours 1 C at 1.16 Å", "adatom's_Bader_charge_e": 0.65, "adatom's_Hirshfeld_moment_muB": 0.0, "highest_filled_and_lowest_empty_level_at_the_sampled_k_points_from_the_vacuum_eV": {"r²SCAN+rVV10": [-5.28, -4.87]}, "atoms_around_the_adatom_A": "C 0.00 0.00 0.00; O 0.00 0.78 0.86; Ti 0.00 -1.49 -1.43; Ti 0.00 1.38 -2.15; O -1.90 -1.93 -1.24; O 1.90 -1.93 -1.24; O 0.00 -0.44 -2.96; O -1.86 1.68 -1.87; O 1.87 1.68 -1.87; O 0.00 3.25 -1.32; O -3.80 0.15 -0.57; O 3.80 0.15 -0.57; O 0.00 -3.40 -2.01"}}, "clean_surface": {"band_edges_on_a_Γ_centred_2x2_mesh_from_the_vacuum_eV": {"r²SCAN+rVV10": [-7.74, -4.99], "HSE06+D3(BJ)": [-8.47, -4.58]}, "the_same_at_the_k_points_of_the_adatom's_runs,_which_can_miss_the_edges": {"r²SCAN+rVV10": [-7.77, -4.86], "HSE06+D3(BJ)": [-8.5, -4.44]}}, "free_atom": {"moment_muB": {"r²SCAN+rVV10": 2.0, "rev-vdW-DF2": 2.0, "PBEsol": 2.0, "HSE06+D3(BJ)": 2.0}}, "notes_on_the_results": {"doubts": ["The search in r²SCAN+rVV10 stopped at its limit of paths or time, with rival routes untraced, so a barrier may be too high.", "The search met a structure in which the atom has gone beneath the surface, or displaced or reacted with its atoms, and which is 0.59 eV lower in r²SCAN+rVV10. So any barriers are those of a metastable adatom, and the barrier to that structure, which wasn't calculated, may be lower.", "For the lowest site, the program warned in HSE06+D3(BJ) that the gap may close between the k-points."]}, "run_times": ["r²SCAN+rVV10 relaxation of a clean slab (144 atoms): 575 s on 16 vCPUs (Intel Xeon).", "search for sites and paths on the learned potential PET-MAD-S v1.6.0 (145 atoms): 1,008 s on 16 vCPUs (AMD EPYC).", "r²SCAN+rVV10 single points that steer the search in the DFT code, 14 runs (145 atoms): 375 to 2,073 s each on 16 vCPUs (AMD EPYC, Intel Xeon).", "search for sites and paths on the learned potential PET-MAD-S v1.6.0, corrected to the DFT points so far, 8 runs (145 atoms): 8,933 to 23,031 s each on 16 vCPUs (AMD EPYC, Intel Xeon).", "r²SCAN+rVV10 single points that steer the search in the DFT code, 20 runs (145 atoms): 20 to 40 s each on one H100.", "r²SCAN+rVV10 points that settle a minimum, and its search for lower states, in the DFT code, 9 runs (145 atoms): 94 to 220 s each on one H100.", "r²SCAN+rVV10 points that settle a saddle, and its search for lower states, in the DFT code, 17 runs (145 atoms): 66 to 169 s each on one H100.", "r²SCAN+rVV10 single point of a clean slab, with the search for lower states, in the DFT code (144 atoms): 631 s on 16 vCPUs (Intel Xeon).", "r²SCAN+rVV10 states of a free atom in the DFT code (1 atoms): 98 s on 8 vCPUs (Intel Xeon).", "r²SCAN+rVV10 single point of a clean slab, for its band edges, in the DFT code (144 atoms): 10 s on one H200.", "rev-vdW-DF2 relaxation of a clean slab, 2 runs (144 atoms): 95 to 493 s each on 16 vCPUs (AMD EPYC 9755, Intel Xeon).", "rev-vdW-DF2 single point of a clean slab, with the search for lower states, in the DFT code (144 atoms): 409 s on 16 vCPUs (Intel Xeon).", "rev-vdW-DF2 states of a free atom in the DFT code (1 atoms): 228 s on 8 vCPUs (AMD EPYC 9755).", "rev-vdW-DF2 points that settle a minimum, and its search for lower states, in the DFT code (145 atoms): 212 s on one H100.", "PBEsol relaxation of a clean slab, 2 runs (144 atoms): 51 to 389 s each on 16 vCPUs (AMD EPYC 9755).", "PBEsol single point of a clean slab, with the search for lower states, in the DFT code (144 atoms): 182 s on 16 vCPUs (Intel Xeon 6975P-C).", "PBEsol states of a free atom in the DFT code (1 atoms): 78 s on 8 vCPUs (Intel Xeon).", "PBEsol points that settle a minimum, and its search for lower states, in the DFT code (145 atoms): 75 s on one H100.", "HSE06+D3(BJ) single point of a clean slab, with the search for lower states, in the DFT code (144 atoms): 79 s on one H100.", "HSE06+D3(BJ) states of a free atom in the DFT code (1 atoms): 157 s on 8 vCPUs (AMD EPYC 9755).", "HSE06+D3(BJ) single point of a clean slab, for its band edges, in the DFT code (144 atoms): 15 s on one H100.", "HSE06+D3(BJ) single points, with the search for lower states, in the DFT code (145 atoms): 75 s on one H100."]}